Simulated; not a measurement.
{"formula": "Cu5Zn3", "space_group": "Cmmm", "property": "orbital make-up of the electronic states", "method": {"name": "r²SCAN, with Löwdin's projections of the states", "program": "our DFT code", "known_error": "In our tests on 61 crystals, our DFT code and VASP agreed within 0.05 eV on a centre and 1 point on a share nine times in ten, but another choice of orbitals often changes a share by 10 to 60% of itself, and typically moves a centre by 0.1 eV, or by 0.3 for an early metal's d and 0.7 for a metal's p."}, "notes": ["Our DFT code projects the states on free atoms' orbitals, made orthogonal by Löwdin's method, and our own script averages over energy, so counts and shares are approximate.", "A shell's centre is the mean energy of the middle 80% of its filled states, over all its element's atoms, and its marks are the means around their 10% and 90% points. Its count includes its share of the bonds, so a formally empty shell has one too.", "In our tests against measurement (in arXiv:1505.05245 and arXiv:2007.11150), r²SCAN put the d states of Zn and Cd 1.6 to 3.2 eV too high.", "Energies are from the Fermi level, and states are counted down to −12 eV, or −17 for Zn 3d. A shell may have gaps between its marks, so its centre is a mean and needn't be a level. Weight in a distant band can pull a mark far out, and the centre too.", "Densities of states are of both spins, and are converged to about 5%, except beside narrow peaks and in dips. Those at the Fermi level are averaged over about 0.1 eV, so beside a steep edge they take in its tail."], "caution": "Some of these results are doubtful; see the notes after them.", "structure": {"cell": {"a": 7.035, "b": 7.452, "c": 3.719}, "sites": [["Cu", "2a", 0, 0, 0], ["Cu", "4e", 0.25, 0.25, 0], ["Cu", "4h", 0.2533, 0, 0.5], ["Zn", "2b", 0.5, 0, 0], ["Zn", "4j", 0, 0.2414, 0.5]], "relaxed_in": "r²SCAN", "starting_structure": "a calculated one from the Alexandria database"}, "values": {"filled_shells": {"Cu 3d": {"electrons_per_atom": 9.8, "centre_eV": -3.3, "lower_mark_eV": -4.6, "upper_mark_eV": -2.3}, "Zn 3d": {"electrons_per_atom": 10.0, "centre_eV": -7.79, "lower_mark_eV": -8.2, "upper_mark_eV": -7.1}}, "states_at_the_fermi_level_per_eV_per_atom": 0.27, "mean_states_per_eV_per_atom_in_ranges_from_the_fermi_level": {"−1.5 to 0 eV": 0.3, "−0.3 to 0 eV": 0.27, "0 to 0.3 eV": 0.26, "0 to 1.5 eV": 0.23}, "shares_at_the_fermi_level_percent": {"Cu 3d": 19, "Zn 3d": 1, "the rest": 80}, "states_at_the_fermi_level_per_eV_per_atom_of_its_element": {"Cu 3d": 0.083, "Zn 3d": 0.007}}, "ground_state": {"method": "r²SCAN", "program": "our DFT code", "energy_above_hull_meV_per_atom": 5, "magnetic_order": "none"}, "notes_on_the_results": {"notes": ["Within 1.5 eV of the Fermi level the density of states, per eV and atom and averaged over about 0.1 eV, is highest (0.36) at −1.15 eV. Within 1.5 eV of the Fermi level it is lowest (0.20) at the upper end of that range.", "The rest of the states lies in shells that aren't named, such as most elements' outer s, or in no orbital, as between the atoms. At the Fermi level it is so large that the named shells are a poor description. Most metals' empty p shells aren't projected on, so their neighbours' counts and shares take in part of that weight."]}, "run_times": {"this_property": ["Our DFT code, r²SCAN single point with density of states (8 atoms, 490 k-points, 3,042-point k-mesh for the density of states): 28 s on 16 vCPUs (AMD EPYC)."]}}